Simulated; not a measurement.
{"formula": "Sr2InSbS5", "space_group": "Cmc2_1", "property": "band gap under pressure", "method": {"name": "r²SCAN+rVV10, from cells of slightly less and more volume with the shape and atoms relaxed, at 0 K", "program": "dft", "known_error": "In our tests of r²SCAN on nine mostly stiff crystals without moments, the gap's dE/d ln V was on average 1.0 eV from the measured one and its dE/dP 7 meV per GPa, though a soft crystal's error per GPa can be many times that."}, "notes": ["The slopes leave out spin–orbit coupling, which can change them.", "The remaining notes are on the crystal's structure and ground state.", "The gap in r²SCAN+rVV10 is typically 20 to 30% too narrow, by our tests."], "caution": "Some of these results are doubtful; see the notes after them.", "structure": {"cell": {"a": 4.04, "b": 17.689, "c": 12.366}, "sites": [["Sr", "4a", 0, 0.1104, 0], ["Sr", "4a", 0, 0.1297, 0.377], ["In", "4a", 0, 0.4433, 0.2373], ["Sb", "4a", 0, 0.2195, 0.6628], ["S", "4a", 0, 0.0429, 0.624], ["S", "4a", 0, 0.2806, 0.0179], ["S", "4a", 0, 0.3125, 0.323], ["S", "4a", 0, 0.3585, 0.6849], ["S", "4a", 0, 0.4942, 0.9111]], "relaxed_in": "r²SCAN+rVV10", "starting_structure": "a calculated one from the Alexandria database"}, "values": {"gap_slope_with_pressure_meV_per_GPa": -5.5, "gap_slope_with_log_volume_eV": 0.28, "least_direct_gap_slope_with_log_volume_eV": -0.27, "hydrostatic_bulk_modulus_GPa": 50.3}, "ground_state": {"method": "r²SCAN+rVV10", "program": "dft", "energy_above_hull_meV_per_atom": 14, "band_gap_eV": 1.52, "band_gap_with_spin_orbit_eV": 1.49, "magnetic_order": "none"}, "notes_on_the_results": {"notes": ["With 2% less and more volume (steps of 0.02 in ln V), and the shape and atoms relaxed, the pressure changes by +1.05 and −0.96 GPa, which is a bulk modulus of 50.3 GPa. Each 1% of volume changes a by 0.23%, b by 0.41% and c by 0.36%.", "The r²SCAN+rVV10 gap changes by −6 meV when squeezed and by +5 meV when stretched, so dE/d ln V is 0.28 eV and dE/dP is −5.5 meV per GPa.", "The least direct gap changes by +5 meV when squeezed and by −5 meV when stretched, so its dE/d ln V is −0.27 eV and its dE/dP is 5.3 meV per GPa.", "Its elastic constants didn't settle whether the structure is mechanically stable, and these results are for it with its symmetry kept.", "A slope of under 1 eV in the volume is within the method's error, so even its sign is unsure."]}, "run_times": {"this_property": ["r²SCAN+rVV10 relaxation in a fixed cell, 6 runs (18 atoms, 120 k-points): from 29 s (4 steps) to 53 s (6 steps) on 16 vCPUs (AMD EPYC), summing to 3.9 min.", "r²SCAN+rVV10 single point with band energies, 3 runs (18 atoms, 24 k-points, bands at 57 k-points): 17 to 19 s each on 16 vCPUs (AMD EPYC), summing to 53 s.", "Together these used 76 vCPU-minutes."]}}